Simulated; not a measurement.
{"material": "amorphous SiO₂/largely crystalline HfO₂ with an oxide layer of 50% Eu and 50% Rb", "family": "dipole layers between amorphous silica and largely crystalline hafnia", "design": {"dopant": "Eu", "codopant": "Rb", "share": 50}, "added_cations_1e14_per_cm2": {"Eu": 3.63, "Rb": 3.63}, "method": "Learned potentials made this structure. NEP89 quenched the two films, and PET-MAD relaxed them, and then, with every mass set to 25 u, melted the middle of the stack at 5000 K, held it at 3200 K for 4.5 ps, cooled it to 1400 K in 9 ps and then to 100 K, and relaxed it. r²SCAN in VASP at 420 eV (PAW, Γ point, dipole correction) then relaxed it for up to 12 steps, towards 0.12 eV/Å. Atoms tagged 0 stayed where the potentials put them, and those tagged 2 moved as one body. A threshold shift is the vacuum step of a blank, which is the same stack with a layer of HfO₂, less this stack's. The learned potential is poor for open 4f shells, so it melted Y in place of Eu, and only the DFT relaxation tells the two apart. There Eu is trivalent, with its 4f electrons held in the core, so their levels are left out of the gap. Our DFT code has no PAW file of Eu, Gd or Yb with 4f in the core, so VASP calculated these cells. The undoped ones are our DFT code's.", "check_against_measurements": "This method missed its check: for six elements, differences between mean shifts were 0.32 V off, where 0.25 was allowed and predicting no change gives 0.44. That supports a large change's direction, and not its size. The other quantities are unchecked. No measured shift was compared for Eu. No measured shift was compared for Rb.", "limits": "There is no silicon channel, gate metal or fixed charge, and the layer was put at the interface by hand. The potentials have no explicit long-range electrostatics. PET-MAD's energies favour large dipoles more than r²SCAN's do, so it probably exaggerates differences between layers. The slab's free faces can set its gap. The melt's height is fixed by an assumed volume for each oxide, which the added thickness mostly repeats.", "note": "This is one small glass. Its step scatters from glass to glass by 0.6 to 1.2 V, depending on the layer, so only the mean of many is a prediction. A state's shares are of its weight inside VASP's PAW spheres, and another division would give other shares.", "zero_of_the_shifts": "The blank only adds HfO₂ to HfO₂, which should shift nothing, yet its vacuum step lies 0.26 ± 0.05 V from that of the stack with no layer, for an unknown cause. So the zero of these shifts is unsure by about that much, and those from the blank were mostly more negative than the measured ones.", "threshold_shift_of_all_cells_V": {"mean": -1.35, "standard_error": 0.097, "cells": 124, "mean_from_the_stack_with_no_layer": -1.085}, "r2SCAN": {"vacuum_step_hafnia_less_silica_eV": 0.389, "slab_gap_eV": 3.355, "highest_filled_state_shares": {"O": 0.9, "Si": 0.0, "Hf": 0.06, "Eu": 0.03, "Rb": 0.02}, "lowest_empty_state_shares": {"O": 0.55, "Si": 0.37, "Hf": 0.0, "Eu": 0.07, "Rb": 0.01}, "threshold_shift_V": -2.066, "largest_force_left_eV_per_angstrom": 0.079, "dopants": {"Eu": {"effective_coordination_number": 5.12, "oxygen_bond_angstrom": 2.304, "share_of_its_oxygens_on_Si": 0.65, "share_of_its_oxygens_on_Hf": 0.29}, "Rb": {"effective_coordination_number": 5.08, "oxygen_bond_angstrom": 2.906, "share_of_its_oxygens_on_Si": 0.76, "share_of_its_oxygens_on_Hf": 0.29}}, "Si_O_Si_bridges": 41, "oxygens_on_one_Si": 13, "O_O_bonds": 0}, "structure_from_the_learned_potentials": {"cell_angstrom": [10.5, 10.5, 29.0], "elements": "O O O O Si O O Si Si Si O O Si O O O O Si Si O O O O O Si Si O Si O O O O O Si Si Si O Si Si Si Si O O O O O O Si O O O O O O O O O O Si Si Si O O Si O O Si O O O Si O O O Hf O O Hf O O O Hf O O Hf O Hf Hf O O O O Hf Hf Hf O O O Hf Hf O O O O O O O Hf Hf Hf Hf O O Hf Hf O O O O Hf O O Hf Hf O Hf O Hf O O O Hf O O O O O O Hf O O O O O Eu O O Eu O O Rb Eu Rb Rb O O Rb Eu O O", "tags": "0100101111100111011011101001101010000000011100100110101000010000011011102121121212222122211211122112222222111111122211111211211212121212222212111111111111111111", "positions_angstrom": [[6.782, 2.084, 7.291], [5.036, 7.664, 11.648], [2.41, 1.189, 8.088], [6.141, 0.869, 5.051], [0.864, 6.483, 12.203], [6.708, 7.78, 6.319], [4.14, 8.866, 13.899], [0.055, 0.914, 11.302], [10.164, 5.412, 9.584], [5.28, 8.844, 12.8], [2.291, 3.31, 11.834], [4.824, 8.987, 5.172], [7.979, 6.825, 6.737], [4.712, 2.127, 11.754], [2.464, 6.506, 12.071], [0.262, 6.562, 10.611], [10.348, 5.186, 7.973], [2.448, 0.343, 9.471], [7.575, 6.793, 9.326], [9.706, 1.882, 7.693], [7.66, 7.68, 10.724], [6.765, 8.192, 13.184], [8.54, 5.496, 9.717], [5.014, 4.557, 7.488], [5.098, 0.798, 10.94], [10.426, 5.354, 6.357], [1.465, 5.712, 5.905], [0.717, 3.652, 11.71], [2.093, 9.31, 9.136], [2.702, 5.34, 8.183], [0.244, 4.012, 10.196], [10.083, 3.88, 5.801], [1.43, 1.071, 10.458], [9.359, 0.531, 8.528], [7.016, 2.098, 5.678], [4.957, 0.007, 5.779], [5.346, 5.989, 5.229], [6.513, 0.741, 8.148], [1.21, 9.049, 7.811], [5.143, 7.518, 5.839], [9.977, 2.309, 6.147], [6.042, 6.386, 9.136], [0.129, 10.258, 12.364], [10.302, 2.35, 12.096], [9.336, 6.486, 5.862], [7.905, 10.429, 8.166], [3.836, 0.152, 10.225], [2.366, 6.455, 7.056], [0.948, 1.643, 5.812], [5.661, 10.254, 12.052], [6.137, 1.111, 9.708], [7.331, 5.355, 6.927], [8.679, 8.778, 15.78], [8.602, 1.874, 5.338], [4.29, 4.323, 10.21], [1.222, 7.476, 7.601], [6.362, 3.542, 5.278], [3.753, 7.246, 6.702], [2.174, 0.802, 6.492], [6.641, 7.156, 11.866], [5.979, 4.816, 6.208], [10.334, 9.829, 8.086], [5.356, 10.391, 7.377], [4.13, 4.898, 8.804], [1.809, 9.721, 6.464], [0.477, 7.536, 13.369], [3.41, 2.471, 12.776], [3.577, 0.885, 5.671], [9.389, 0.833, 10.132], [3.973, 3.714, 13.64], [7.283, 9.03, 16.571], [8.545, 7.534, 8.057], [7.657, 5.609, 22.122], [7.69, 1.578, 18.343], [2.405, 6.728, 22.419], [2.379, 7.005, 20.154], [0.787, 4.556, 18.202], [9.407, 1.477, 22.42], [0.469, 7.132, 18.242], [7.655, 8.135, 21.93], [7.654, 6.872, 18.414], [4.155, 4.144, 23.519], [4.147, 2.888, 21.936], [5.905, 8.101, 23.882], [2.405, 1.479, 22.42], [7.914, 9.468, 18.111], [5.907, 6.727, 22.414], [4.154, 9.394, 23.517], [2.408, 5.294, 23.949], [2.406, 1.723, 20.264], [2.403, 9.542, 20.097], [0.652, 8.135, 21.933], [7.702, 8.276, 19.83], [2.338, 0.462, 18.674], [4.156, 3.142, 19.781], [5.908, 5.293, 23.943], [0.653, 2.885, 21.938], [9.382, 9.542, 20.145], [5.836, 0.522, 18.359], [5.906, 1.477, 22.419], [9.406, 2.85, 23.891], [2.403, 8.101, 23.888], [5.905, 0.041, 23.946], [2.406, 0.043, 23.947], [4.155, 0.362, 22.127], [7.655, 2.885, 21.935], [5.897, 7.021, 20.31], [9.391, 5.653, 18.329], [7.627, 3.091, 19.752], [0.693, 3.203, 19.769], [4.145, 8.417, 19.8], [7.478, 4.417, 18.142], [3.898, 9.689, 18.012], [0.655, 9.39, 23.518], [7.656, 9.389, 23.516], [9.406, 0.04, 23.947], [5.899, 4.282, 20.146], [5.893, 9.522, 19.737], [6.135, 7.891, 16.37], [9.443, 0.459, 18.725], [9.419, 6.991, 20.277], [7.656, 0.36, 22.129], [2.446, 5.781, 18.429], [5.925, 5.686, 18.713], [9.405, 8.098, 23.885], [0.608, 8.355, 19.823], [9.387, 4.193, 19.862], [7.657, 4.143, 23.516], [5.887, 1.749, 20.198], [9.404, 5.292, 23.945], [9.63, 5.801, 16.377], [0.656, 4.142, 23.522], [2.452, 4.246, 20.027], [5.904, 2.852, 23.887], [4.204, 4.574, 18.214], [0.656, 0.358, 22.128], [0.658, 5.607, 22.129], [2.404, 2.852, 23.892], [9.408, 6.726, 22.416], [4.147, 8.137, 21.933], [9.418, 1.72, 20.29], [4.155, 5.611, 22.128], [0.642, 1.755, 18.298], [2.404, 6.522, 16.506], [4.194, 5.327, 12.142], [6.376, 10.432, 16.447], [1.867, 9.134, 15.511], [3.854, 8.226, 16.273], [4.278, 7.087, 18.31], [0.628, 9.78, 18.262], [8.245, 0.019, 13.73], [0.242, 7.64, 15.977], [7.451, 3.373, 10.885], [1.437, 3.898, 15.49], [6.491, 5.629, 12.277], [4.111, 1.698, 18.273], [7.344, 5.742, 15.049], [1.947, 9.526, 13.478], [2.774, 1.141, 13.374], [0.373, 4.928, 12.667]]}, "structure_after_r2SCAN": {"cell_angstrom": [10.5, 10.5, 29.0], "elements": "O O O O Si O O Si Si Si O O Si O O O O Si Si O O O O O Si Si O Si O O O O O Si Si Si O Si Si Si Si O O O O O O Si O O O O O O O O O O Si Si Si O O Si O O Si O O O Si O O O Hf O O Hf O O O Hf O O Hf O Hf Hf O O O O Hf Hf Hf O O O Hf Hf O O O O O O O Hf Hf Hf Hf O O Hf Hf O O O O Hf O O Hf Hf O Hf O Hf O O O Hf O O O O O O Hf O O O O O Eu O O Eu O O Rb Eu Rb Rb O O Rb Eu O O", "tags": "0100101111100111011011101001101010000000011100100110101000010000011011102121121212222122211211122112222222111111122211111211211212121212222212111111111111111111", "positions_angstrom": [[6.782, 2.084, 7.291], [5.109, 7.706, 11.607], [2.41, 1.189, 8.088], [6.141, 0.869, 5.051], [0.839, 6.495, 12.15], [6.708, 7.78, 6.319], [4.159, 8.883, 13.802], [-0.009, 0.916, 11.302], [10.13, 5.385, 9.571], [5.333, 8.897, 12.753], [2.295, 3.3, 11.747], [4.824, 8.987, 5.172], [7.979, 6.825, 6.737], [4.737, 2.183, 11.755], [2.442, 6.649, 12.022], [0.244, 6.54, 10.561], [10.348, 5.186, 7.973], [2.436, 0.35, 9.481], [7.57, 6.798, 9.321], [9.706, 1.882, 7.693], [7.704, 7.681, 10.704], [6.817, 8.27, 13.156], [8.506, 5.472, 9.682], [5.014, 4.557, 7.488], [5.097, 0.85, 10.935], [10.426, 5.354, 6.357], [1.465, 5.712, 5.905], [0.721, 3.639, 11.669], [2.118, 9.312, 9.119], [2.702, 5.34, 8.183], [0.199, 3.978, 10.168], [10.083, 3.88, 5.801], [1.368, 1.025, 10.447], [9.359, 0.531, 8.528], [7.016, 2.098, 5.678], [4.957, 0.007, 5.779], [5.346, 5.989, 5.229], [6.513, 0.741, 8.148], [1.21, 9.049, 7.811], [5.143, 7.518, 5.839], [9.977, 2.309, 6.147], [6.033, 6.431, 9.088], [-0.011, 10.252, 12.348], [10.298, 2.358, 12.1], [9.336, 6.486, 5.862], [7.905, 10.429, 8.166], [3.812, 0.209, 10.256], [2.366, 6.455, 7.056], [0.948, 1.643, 5.812], [5.707, 10.306, 12.007], [6.114, 1.153, 9.683], [7.331, 5.355, 6.927], [8.611, 8.811, 15.596], [8.602, 1.874, 5.338], [4.305, 4.352, 10.218], [1.222, 7.476, 7.601], [6.362, 3.542, 5.278], [3.753, 7.246, 6.702], [2.174, 0.802, 6.492], [6.709, 7.195, 11.883], [5.979, 4.816, 6.208], [10.334, 9.829, 8.086], [5.356, 10.391, 7.377], [4.13, 4.898, 8.804], [1.809, 9.721, 6.464], [0.374, 7.513, 13.298], [3.395, 2.489, 12.746], [3.577, 0.885, 5.671], [9.343, 0.869, 10.119], [3.901, 3.736, 13.639], [7.207, 8.979, 16.393], [8.545, 7.534, 8.057], [7.577, 5.563, 21.896], [7.614, 1.5, 18.135], [2.325, 6.682, 22.192], [2.301, 6.957, 19.955], [0.706, 4.49, 18.03], [9.327, 1.43, 22.193], [0.408, 7.046, 18.077], [7.575, 8.089, 21.703], [7.571, 6.793, 18.237], [4.075, 4.098, 23.292], [4.067, 2.842, 21.709], [5.825, 8.055, 23.655], [2.325, 1.433, 22.194], [7.828, 9.397, 17.926], [5.827, 6.68, 22.187], [4.074, 9.347, 23.29], [2.328, 5.248, 23.722], [2.311, 1.671, 20.042], [2.311, 9.486, 19.886], [0.572, 8.088, 21.706], [7.619, 8.21, 19.628], [2.248, 0.396, 18.475], [4.071, 3.082, 19.575], [5.828, 5.246, 23.716], [0.573, 2.839, 21.711], [9.3, 9.477, 19.937], [5.739, 0.459, 18.184], [5.826, 1.431, 22.192], [9.326, 2.803, 23.664], [2.323, 8.055, 23.662], [5.825, -0.005, 23.719], [2.326, -0.003, 23.72], [4.075, 0.316, 21.9], [7.575, 2.839, 21.708], [5.82, 6.97, 20.107], [9.32, 5.59, 18.181], [7.546, 3.018, 19.539], [0.612, 3.128, 19.566], [4.064, 8.363, 19.618], [7.382, 4.344, 17.948], [3.838, 9.641, 17.862], [0.575, 9.344, 23.291], [7.576, 9.343, 23.289], [9.326, -0.007, 23.72], [5.82, 4.207, 19.953], [5.818, 9.455, 19.532], [6.112, 7.794, 16.188], [9.357, 0.386, 18.532], [9.342, 6.934, 20.061], [7.576, 0.314, 21.902], [2.365, 5.714, 18.262], [5.842, 5.615, 18.553], [9.325, 8.052, 23.658], [0.527, 8.303, 19.624], [9.299, 4.117, 19.649], [7.577, 4.097, 23.288], [5.808, 1.684, 19.969], [9.324, 5.246, 23.718], [9.525, 5.715, 16.224], [0.576, 4.095, 23.295], [2.373, 4.185, 19.814], [5.824, 2.806, 23.66], [4.132, 4.513, 18.034], [0.576, 0.312, 21.901], [0.578, 5.561, 21.902], [2.324, 2.806, 23.665], [9.327, 6.68, 22.189], [4.067, 8.091, 21.706], [9.339, 1.664, 20.073], [4.074, 5.565, 21.901], [0.552, 1.68, 18.093], [2.343, 6.421, 16.329], [4.194, 5.397, 12.176], [6.276, 10.361, 16.259], [1.822, 9.129, 15.363], [3.819, 8.162, 16.119], [4.199, 7.017, 18.15], [0.535, 9.701, 18.049], [8.165, 0.237, 13.803], [0.132, 7.628, 15.821], [7.459, 3.379, 10.937], [1.251, 3.834, 15.407], [6.542, 5.664, 12.291], [4.019, 1.633, 18.084], [7.174, 5.456, 15.116], [1.92, 9.473, 13.315], [2.752, 1.144, 13.275], [0.42, 4.927, 12.614]]}, "run_times": ["melt and quench of 2 cells with the learned potential PET-MAD, 64 runs (160 atoms): 1,997 to 6,272 s each on 4 vCPUs (AMD EPYC, Intel Xeon).", "r²SCAN relaxation in VASP, 124 runs (160 atoms): 859 to 5,820 s each on 16 vCPUs (AMD EPYC, Intel Xeon).", "HSE06 single point in VASP, 4 runs (160 atoms): 1,174 to 1,704 s each on 16 vCPUs (AMD EPYC).", "r²SCAN relaxation in VASP, with no result as it passed its time limit: 24,004 s on 16 vCPUs (AMD EPYC)."]}